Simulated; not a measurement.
{"formula": "Mg6HfS8", "space_group": "Fm-3m", "property": "infrared spectrum", "method": {"name": "r²SCAN, from the harmonic vibrations at Γ and the Born charges", "program": "dft", "known_error": "In our tests of r²SCAN on 200 measured infrared and Raman lines of 41 crystals, half of the frequencies were within 1.6% and nine in ten within 7%, soft ones worst, but no intensity was compared with a measurement."}, "notes": ["By symmetry, the optical modes are A1g + Eg + 2T2g, seen in Raman spectra alone; 6T1u, seen in infrared spectra alone; and A2u + Eu + T1g + 3T2u, seen in neither.", "Only a few kinds of bond are examined in naming a mode's motion, so it may also stretch others.", "The lines are at their harmonic, transverse frequencies. Stability away from Γ wasn't calculated. Intensities are areas, averaged over directions and for a mole of the formula as it's written. A relative one has the largest as 100, and is null where symmetry forbids the line. Only the main shares of the kinetic energy are given.", "The values leave out spin–orbit coupling.", "The remaining notes are on the crystal's structure and ground state.", "The gap in r²SCAN is typically 20 to 30% too narrow, by our tests."], "structure": {"cell": {"a": 10.428}, "sites": [["Mg", "24d", 0, 0.25, 0.25], ["Hf", "4a", 0, 0, 0], ["S", "8c", 0.25, 0.25, 0.25], ["S", "24e", 0.2441, 0, 0]], "relaxed_in": "r²SCAN", "starting_structure": "a calculated one, made by putting other elements into a structure from the Materials Project or the Crystallography Open Database and relaxing it with the learned potential PET-OMat"}, "values": {"infrared_active_lines": 6, "strongest_line_cm-1": 226, "its_intensity_km_per_mol": 6916, "total_intensity_km_per_mol": 8258, "highest_polar_longitudinal_frequency_cm-1": 384, "lines": [{"frequency_cm-1": 87, "symmetry": "T1u", "relative_intensity": 0, "raman_active": false, "kinetic_energy": "Hf 55%, Mg 27%, S 18%"}, {"frequency_cm-1": 117, "symmetry": "T2u", "relative_intensity": null, "raman_active": false, "kinetic_energy": "Mg 65%, S 35%"}, {"frequency_cm-1": 171, "symmetry": "T1u", "relative_intensity": 4, "raman_active": false, "kinetic_energy": "Mg 67%, S 31%"}, {"frequency_cm-1": 176, "symmetry": "T1g", "relative_intensity": null, "raman_active": false, "kinetic_energy": "S 100%"}, {"frequency_cm-1": 190, "symmetry": "T2g", "relative_intensity": null, "raman_active": true, "kinetic_energy": "S 100%"}, {"frequency_cm-1": 196, "symmetry": "T2u", "relative_intensity": null, "raman_active": false, "kinetic_energy": "Mg 96%", "motion": "stretches Mg–S"}, {"frequency_cm-1": 199, "symmetry": "Eu", "relative_intensity": null, "raman_active": false, "kinetic_energy": "Mg 100%", "motion": "stretches Mg–S"}, {"frequency_cm-1": 226, "symmetry": "T1u", "relative_intensity": 100, "raman_active": false, "kinetic_energy": "Mg 58%, S 41%", "motion": "stretches Mg–S"}, {"frequency_cm-1": 254, "symmetry": "T1u", "relative_intensity": 14, "raman_active": false, "kinetic_energy": "S 63%, Mg 37%", "motion": "stretches Mg–S"}, {"frequency_cm-1": 256, "symmetry": "T2u", "relative_intensity": null, "raman_active": false, "kinetic_energy": "S 61%, Mg 39%", "motion": "stretches Mg–S"}, {"frequency_cm-1": 261, "symmetry": "Eg", "relative_intensity": null, "raman_active": true, "kinetic_energy": "S 100%", "motion": "stretches Hf–S"}, {"frequency_cm-1": 297, "symmetry": "T1u", "relative_intensity": 0, "raman_active": false, "kinetic_energy": "S 78%, Mg 22%", "motion": "stretches Mg–S"}, {"frequency_cm-1": 304, "symmetry": "T2g", "relative_intensity": null, "raman_active": true, "kinetic_energy": "S 100%"}, {"frequency_cm-1": 336, "symmetry": "A1g", "relative_intensity": null, "raman_active": true, "kinetic_energy": "S 100%", "motion": "stretches Hf–S"}, {"frequency_cm-1": 337, "symmetry": "T1u", "relative_intensity": 0, "raman_active": false, "kinetic_energy": "Mg 64%, S 24%"}, {"frequency_cm-1": 362, "symmetry": "A2u", "relative_intensity": null, "raman_active": false, "kinetic_energy": "Mg 100%", "motion": "stretches Mg–S"}]}, "ground_state": {"method": "r²SCAN", "program": "dft", "energy_above_hull_meV_per_atom": 10, "magnetic_order": "none"}, "notes_on_the_results": {"notes": ["The Born charges, as means over directions and each element's atoms, are 2.31 for Mg, 4.42 for Hf and −2.28 for S. A line's dipole needn't follow from the mean Born charges, since their principal values run from 1.52 to 3.08 for Mg. A flat surface's strongest phonon polariton, at which the permittivity is −1, lies at 364 cm⁻¹."]}, "run_times": {"this_property": ["r²SCAN DFPT Γ-point phonons, permittivity and Born charges with their ground state (15 atoms, 4×4×4 k-mesh, further k-points of its own for the field's response): 28 s on 16 vCPUs (AMD EPYC)."]}}